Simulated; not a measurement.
{"formula": "RbUO3", "space_group": "Pm-3m", "property": "lattice thermal conductivity", "of": {"temperature_K": 600}, "method": {"name": "the phonons' Boltzmann equation with three-phonon, four-phonon and isotope scattering but none by spins, and wave-like tunnelling between branches, on forces from r²SCAN+U", "program": "The DFT code, phono3py 4.13 and FourPhonon 1.3, with our own scripts for the force constants"}, "notes": ["The conductivity is a mean over directions, for the perfect lattice as it is at 0 K, whether or not that survives to this temperature.", "The force constants were fitted to the forces in 46 randomly displaced supercells, with Born charges found by perturbation theory with PBEsol+U, on the crystal as relaxed in that, with a U of 4 eV on uranium.", "The forces are those of the antiferromagnetic state that was calculated, at 0 K. Heat that the spins carry is left out, and so is their scattering of phonons. That scattering would lower the lattice's part, above all where the spins are disordered. In our test at 300 K, MnF₂, MnO and MnTe, and NiO and Fe₂O₃ with a U, came out at 0.7 to 1.4 times their measured conductivities, but Cr₂O₃ at 3.4 times.", "The strongest bonds set the cubic forces' share, which says little of a loosely held atom.", "The carriers' medians are weighted by the heat that each mode carries, and that of the free path needn't be the product of the other two. These medians follow whichever modes still carry the heat, so more scattering can raise them.", "Branches are counted from the lowest at each wavevector.", "The phonons' mesh has 2,197 wavevectors, and a listed mode's share of the heat is that of all its equivalent wavevectors together. The modes nearest Γ also stand for the longer waves that the mesh misses, so their shares, and those of the lowest frequencies, depend on the mesh. The four-phonon rates are sampled at random, so the lifetime and share of a mode that is scattered mostly that way can be far off.", "Tunnelling between branches is in the conductivity, and is left out of the shares of the heat and of the medians.", "The heat capacity and the diffusivity too are the vibrations' alone.", "Wavevectors q are in the reciprocal axes of the conventional cell.", "The vibrations are calculated without spin–orbit coupling, which can shift them with such heavy atoms.", "The remaining notes are on the crystal's structure and ground state.", "The ground state's moments on uranium are the spins alone, without the orbital moments that spin–orbit coupling brings. The real moments on uranium, and their order, may be quite different, or they may vanish.", "In our tests on UO₂, CeO₂ and CeF₃, the gap in r²SCAN+U was about 1 to 3 eV too narrow (against the measured gaps in Chen and Kaltsoyannis, J. Phys. Chem. C 126, 11426, 2022; Lukens et al., Chemical Science, 2023; and Itoh et al., Journal of Luminescence, 2009).", "With spin–orbit coupling a gap in r²SCAN+U is usually too narrow, so it needn't be nearer the real one than the gap without.", "r²SCAN+U can choose the wrong magnetic order, or give one to a crystal that really has none."], "caution": "Some of these results are doubtful; see the notes after them.", "structure": {"cell": {"a": 4.336}, "sites": [["Rb", "1a", 0, 0, 0], ["U", "1b", 0.5, 0.5, 0.5], ["O", "3c", 0, 0.5, 0.5]], "relaxed_in": "r²SCAN+U (U = 1 eV on uranium)", "starting_structure": "a measured one from the Crystallography Open Database"}, "values": {"conductivity_W_per_m_K": 4.2, "isotopically_pure_conductivity_W_per_m_K": 4.2, "conductivity_in_100_nm_grains_W_per_m_K": 3.7, "frequency_below_which_heat_is_carried_in_100_nm_grains_cm-1": {"50%": 118, "90%": 323}, "percent_of_heat_by_the_lowest_three_branches_in_100_nm_grains": 44, "lattice_thermal_diffusivity_mm2_per_s": 1.7, "isochoric_heat_capacity_MJ_per_m3_K": 2.44, "heat_carriers": {"median_free_path_nm": 6.2, "median_speed_km_per_s": 2.7, "median_lifetime_ps": 2.4, "percent_of_heat_capacity_that_carries_half_the_heat": 5.6}, "frequency_below_which_heat_is_carried_cm-1": {"50%": 101, "90%": 318}, "percent_of_heat_by_frequency_cm-1": {"0 to 50": 22, "50 to 100": 27, "100 to 150": 21, "150 to 200": 6, "200 to 250": 5, "250 to 300": 5, "300 to 350": 5, "350 to 400": 4, "over 400": 3}, "percent_of_heat_by_branch": {"1": 24, "2": 17, "3": 9, "4": 11, "5": 8, "6": 5, "7 to 15": 26}, "modes_that_carry_the_most_heat": [{"branch": 2, "at": "q = (1/13, 0, 0)", "equivalent_wavevectors": 6, "frequency_cm-1": 16, "speed_km_per_s": 2.7, "lifetime_ps": 64, "percent_of_heat": 3.0}, {"branch": 1, "at": "q = (1/13, 0, 0)", "equivalent_wavevectors": 6, "frequency_cm-1": 16, "speed_km_per_s": 2.7, "lifetime_ps": 64, "percent_of_heat": 3.0}, {"branch": 1, "at": "q = (1/13, 1/13, 0)", "equivalent_wavevectors": 12, "frequency_cm-1": 23, "speed_km_per_s": 2.7, "lifetime_ps": 35, "percent_of_heat": 2.8}, {"branch": 1, "at": "q = (2/13, 1/13, 0)", "equivalent_wavevectors": 24, "frequency_cm-1": 35, "speed_km_per_s": 2.6, "lifetime_ps": 15, "percent_of_heat": 1.7}, {"branch": 3, "at": "q = (1/13, 1/13, 0)", "equivalent_wavevectors": 12, "frequency_cm-1": 46, "speed_km_per_s": 5.3, "lifetime_ps": 4.5, "percent_of_heat": 1.5}, {"branch": 2, "at": "q = (1/13, 1/13, 0)", "equivalent_wavevectors": 12, "frequency_cm-1": 31, "speed_km_per_s": 3.5, "lifetime_ps": 11, "percent_of_heat": 1.5}, {"branch": 1, "at": "q = (3/13, 2/13, 1/13)", "equivalent_wavevectors": 48, "frequency_cm-1": 62, "speed_km_per_s": 2.9, "lifetime_ps": 5.4, "percent_of_heat": 1.4}, {"branch": 3, "at": "q = (1/13, 0, 0)", "equivalent_wavevectors": 6, "frequency_cm-1": 36, "speed_km_per_s": 5.8, "lifetime_ps": 6.0, "percent_of_heat": 1.4}], "heat_capacity_weighted_anharmonic_linewidth_percent_of_frequency": 4.9, "cubic_forces_at_classical_thermal_displacements_percent_of_harmonic": 22, "four_phonon_percent_of_heat_carrying_phonons_scattering": 16, "tunnelling_percent_of_conductivity": 8}, "ground_state": {"method": "r²SCAN+U", "program": "dft", "energy_above_hull_meV_per_atom": 0, "magnetic_order": "antiferromagnetic"}, "notes_on_the_results": {"notes": ["The conductivity would be 23% higher without four-phonon scattering, and 2% lower in the relaxation-time approximation.", "Our own correction for the longest sound waves, which phono3py's mesh samples poorly, gives 6% of the conductivity.", "The grains' walls are taken to scatter every phonon. The conductivity in grains includes 0.35 W/(m K) of tunnelling, which was calculated again with the walls' scattering added to the modes' widths.", "Tunnelling isn't calculated again for the mean values without four-phonon scattering and with one isotope of each element, but is held at 0.34 W/(m K).", "By the fitted force constants, the lowest optical mode at Γ is 113 cm⁻¹, with 77% of its kinetic energy on Rb and 21% on U; and the lowest mode of the waves that double the cell, at X, is 78 cm⁻¹, moving the atoms mostly across the wavevector, with 90% of its kinetic energy on U and 10% on O. A mode can be low because its atoms are heavy, so these shares needn't show which atom is held most loosely.", "At 600 K its phonons are strongly damped. Heat then also shifts their frequencies, which is left out, and can change the value by a third or more.", "A separate calculation of its harmonic spectrum, by frozen waves, found no imaginary mode at its own wavevectors."], "on_the_method": {"known_error": "In our test of r²SCAN near 300 K on 7 crystals with such strongly damped phonons, it was typically a factor of 1.4 from the measured value, and mostly too low. None of those was a metal or a magnet, or held hydrogen."}}, "run_times": {"this_property": ["Drawing of randomly displaced supercells: 1 s on 4 vCPUs (AMD EPYC).", "r²SCAN+U single point, 34 runs (spin-polarised): from 46 s (30 atoms, 12 k-points) to 1.9 min (50 atoms, 9 k-points) on 16 vCPUs (AMD EPYC), summing to 36 min.", "r²SCAN+U single point, 16 runs (spin-polarised): from 1.7 min (30 atoms, 2×2×2 k-mesh) to 2.4 min (40 atoms, 4 k-points) on 4 vCPUs (AMD EPYC), summing to 33 min.", "PBEsol+U single point, 5 runs (10 atoms, spin-polarised): from 5 s (3×3×3 k-mesh, light settings) to 16 s (6×6×6 k-mesh) on 4 vCPUs (AMD EPYC), summing to 41 s.", "PBEsol+U search for the lowest filling of the orbitals, 2 runs (10 atoms, 16 k-points, spin-polarised, light settings): 5 s each on 4 vCPUs (AMD EPYC).", "PBEsol+U relaxation (10 atoms, 4×4×4 k-mesh, spin-polarised, 4 steps): 21 s on 4 vCPUs (AMD EPYC).", "PBEsol+U single point with band energies, 2 runs (10 atoms, 6×6×6 k-mesh, spin-polarised): 12 s (bands at 2 k-points) and 17 s (bands at 32 k-points) on 4 vCPUs (AMD EPYC).", "PBEsol+U DFPT permittivity and Born charges with their ground state (10 atoms, 4×4×4 k-mesh, 4×4×4 k-mesh for the field's response in a reduced basis, 8×8×8 k-mesh for the sum of the electric susceptibility, spin-polarised): 1.8 min on 4 vCPUs (AMD EPYC).", "phono3py and FourPhonon, phonon Boltzmann transport with three-phonon scattering and randomly sampled four-phonon processes, after a fit of force constants to given forces (5 atoms, 2,197 three-phonon q-points): 64 s on 16 vCPUs (Intel Xeon).", "Together these used 12 vCPU-hours."]}}